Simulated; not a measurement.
{"formula": "Ba5Zn4Ga", "space_group": "P4/mmm", "property": "relaxed structure and formation energy", "method": {"name": "r²SCAN", "program": "dft", "known_error": "On alloys and other crystals with few anions or none in our tests, it missed measured formation enthalpies by 0.05 eV per atom and volumes by 1.5% on average. Its competing phases and elements may have used any of our builds. Put on one zero, their energies agreed within 0.13 meV per atom in nine of ten, but about one magnetic run in fifty ended in another state."}, "notes": ["A learned potential took the relaxation's first steps, and DFT finished it. No distortion of lower symmetry was looked for, except any that an order of spins or orbitals brings, so the crystal may be unstable against one.", "The hull is built from a list of measured and predicted phases of these elements, in the same method. Most of those were relaxed by a learned potential and then loosely by DFT, which in a few left the potential's cell as it was.", "The states at the Fermi level are averaged over about 0.1 eV.", "A label such as Ba1 counts that element's sites, in the structure's order.", "The formation energy is relative to bcc Ba, hcp Zn and α-Ga.", "Our list of phases has no other structure of this formula, so none was compared."], "structure": {"cell": {"a": 4.072, "c": 20.402}, "sites": [["Ba", "1a", 0, 0, 0], ["Ba", "2g", 0, 0, 0.2002], ["Ba", "2g", 0, 0, 0.4014], ["Zn", "2h", 0.5, 0.5, 0.0985], ["Zn", "2h", 0.5, 0.5, 0.2996], ["Ga", "1d", 0.5, 0.5, 0.5]], "relaxed_in": "r²SCAN", "before_relaxation": {"source": "a calculated one from the Alexandria database", "space_group": "P4/mmm", "cell": {"a": 4.111, "c": 20.508}, "sites": [["Ba", "1a", 0, 0, 0], ["Ba", "2g", 0, 0, 0.2003], ["Ba", "2g", 0, 0, 0.4013], ["Zn", "2h", 0.5, 0.5, 0.0987], ["Zn", "2h", 0.5, 0.5, 0.3002], ["Ga", "1d", 0.5, 0.5, 0.5]]}}, "values": {"formation_energy_eV_per_atom": -0.201, "energy_above_hull_meV_per_atom": 51, "cohesive_energy_eV_per_atom": 2.09, "band_gap_eV": 0.0, "states_at_fermi_level_per_eV_per_atom": 0.67, "unenhanced_sommerfeld_coefficient_mJ_per_K2_per_mol_of_atoms": 1.59, "density_g_per_cm3": 5.0, "volume_Å3_per_atom": 33.83, "magnetic_order": "none", "dimensions_of_bonding": 3, "is_polar": false, "nearest_neighbours_Å": {"Ba–Ga": 3.51, "Ba–Zn": 3.51}, "neighbours": {"Ba1": "8 Zn at 3.51 Å and 6 Ba (4 at 4.07 and 2 at 4.09 Å)", "Ba2": "8 Zn (4 at 3.52 and 4 at 3.55 Å) and 6 Ba (4 at 4.07, 1 at 4.09 and 1 at 4.10 Å)", "Ba3": "4 Ga at 3.51 Å, 4 Zn at 3.55 Å and 6 Ba (1 at 4.02, 4 at 4.07 and 1 at 4.10 Å)", "Zn1": "8 Ba (4 at 3.51 and 4 at 3.55 Å)", "Zn2": "8 Ba (4 at 3.52 and 4 at 3.55 Å)", "Ga": "8 Ba at 3.51 Å [cube]"}, "lowest_mixture_of_other_formulas": [{"formula": "Ba2Zn3", "space_group": "Immm", "share_of_atoms": 0.518, "formation_energy_eV_per_atom": -0.215, "structure_is_from": "Alexandria"}, {"formula": "Ba2Zn", "space_group": "I4/mmm", "share_of_atoms": 0.268, "formation_energy_eV_per_atom": -0.149, "structure_is_from": "the Materials Project"}, {"formula": "Ba8Ga7", "space_group": "P2_13", "share_of_atoms": 0.214, "formation_energy_eV_per_atom": -0.468, "structure_is_from": "the Materials Project"}], "energy_above_that_mixture_meV_per_atom": 51}, "notes_on_the_results": {"notes": ["The relaxed crystal is itself among the listed phases, one from Alexandria.", "No lower state came from starting with parallel or opposed spins."]}, "run_times": {"relaxation_and_ground_state": ["The learned potential PET-MAD, first guess at the structure, which DFT may not use (10 atoms): 12 s on 4 vCPUs (AMD EPYC).", "r²SCAN single point, 10 runs (10 atoms): from 11 s (100 k-points, light settings) to 37 s (98 k-points, spin-polarised, light settings) on 4 vCPUs, summing to 3.7 min.", "r²SCAN single point, 2 runs (20 atoms, 50 k-points, spin-polarised, light settings): 9 to 10 s each on 16 vCPUs (AMD EPYC).", "r²SCAN relaxation (10 atoms, 128 k-points, 4 steps): 9 s on 16 vCPUs (AMD EPYC).", "r²SCAN single point with band energies (10 atoms, 128 k-points, bands at 96 k-points): 13 s on 16 vCPUs (AMD EPYC).", "Together these used 27 vCPU-minutes."]}}